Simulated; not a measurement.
{"formula": "Sr5Pd2Sn", "space_group": "I4/mcm", "property": "orbital make-up of the electronic states", "method": {"name": "r²SCAN, with Löwdin's projections of the states", "program": "our DFT code", "known_error": "In our tests on 61 crystals, our DFT code and VASP agreed within 0.05 eV on a centre and 1 point on a share nine times in ten, but another choice of orbitals often changes a share by 10 to 60% of itself, and typically moves a centre by 0.1 eV, or by 0.3 for an early metal's d and 0.7 for a metal's p."}, "notes": ["Our DFT code projects the states on free atoms' orbitals, made orthogonal by Löwdin's method, and our own script averages over energy, so counts and shares are approximate.", "A shell's centre is the mean energy of the middle 80% of its filled states, over all its element's atoms, and its marks are the means around their 10% and 90% points. Its count includes its share of the bonds, so a formally empty shell has one too.", "Energies are from the Fermi level, and states are counted down to −12 eV, or −17 for Sn 5s and Sn 5p. A shell may have gaps between its marks, so its centre is a mean and needn't be a level. Weight in a distant band can pull a mark far out, and the centre too.", "Densities of states are of both spins, and are converged to about 5%, except beside narrow peaks and in dips. Those at the Fermi level are averaged over about 0.1 eV, so beside a steep edge they take in its tail.", "The rest of the states lies in shells that aren't named, such as most elements' outer s, or in no orbital, as between the atoms. Most metals' empty p shells aren't projected on, so their neighbours' counts and shares take in part of that weight.", "The empty d shell of Sr is projected on for the shares, and not for the counts.", "The d shell of Sr is wide enough to take in part of the neighbours' states, so its weight at the Fermi level can be too high.", "These states are calculated without spin–orbit coupling, which would split Sn 5p."], "caution": "The crystal's structure or ground state is in some doubt; see the notes after the results.", "values": {"filled_shells": {"Pd 4d": {"electrons_per_atom": 9.7, "centre_eV": -2.83, "lower_mark_eV": -3.3, "upper_mark_eV": -2.2}, "Sn 5s": {"electrons_per_atom": 1.8, "centre_eV": -7.04, "lower_mark_eV": -7.2, "upper_mark_eV": -5.2}, "Sn 5p": {"electrons_per_atom": 4.3, "centre_eV": -1.52, "lower_mark_eV": -2.5, "upper_mark_eV": -0.9}}, "states_at_the_fermi_level_per_eV_per_atom": 0.58, "mean_states_per_eV_per_atom_in_ranges_from_the_fermi_level": {"−1.5 to 0 eV": 0.49, "−0.3 to 0 eV": 0.44, "0 to 0.3 eV": 0.72, "0 to 1.5 eV": 0.81}, "shares_at_the_fermi_level_percent": {"Sr 4d": 57, "Sn 5p": 11, "Pd 4d": 4, "Sn 5s": 1, "the rest": 27}, "states_at_the_fermi_level_per_eV_per_atom_of_its_element": {"Sr 4d": 0.53, "Pd 4d": 0.097, "Sn 5s": 0.034, "Sn 5p": 0.53}}, "structure": {"cell": {"a": 8.348, "c": 15.323}, "sites": [["Sr", "4c", 0, 0, 0], ["Sr", "16l", 0.1707, 0.6707, 0.1372], ["Pd", "8h", 0.3813, 0.8813, 0], ["Sn", "4a", 0, 0, 0.25]], "relaxed_in": "r²SCAN", "starting_structure": "a calculated one from the Alexandria database"}, "ground_state": {"method": "r²SCAN", "program": "our DFT code", "energy_above_hull_meV_per_atom": 14, "magnetic_order": "ferromagnetic", "kind_of_order_is_decided_in_this_method": false}, "notes_on_the_results": {"notes": ["Within 1.5 eV of the Fermi level the density of states, per eV and atom and averaged over about 0.1 eV, is highest (1.14) at −1.15 eV. It stays above half of that from −1.68 to −1.02 eV, which reaches beyond those 1.5 eV. Within 1.5 eV of the Fermi level it is lowest (0.080) at −0.80 eV.", "The remaining notes are on the crystal's structure and ground state.", "The magnetic order is undecided, since no order with opposed spins was tried. DFT often gives a metal weak moments that the real one lacks, so this one's may not be real."]}, "run_times": {"this_property": ["Our DFT code, r²SCAN single point with density of states, 4 runs (16 atoms, 9×9×9 k-mesh for the density of states, spin-polarised): from 1.8 min (5×5×5 k-mesh) to 3.9 min (8×8×8 k-mesh) on 16 vCPUs (AMD EPYC), summing to 11 min.", "Of these, the runs added for the analysis of the shells (methods run: r²SCAN) used 78 vCPU-minutes.", "Of these, the runs added for the analysis of the Fermi level (methods run: r²SCAN) used 91 vCPU-minutes.", "A calculation may also rest on runs that weren't added for it."]}}